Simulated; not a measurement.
{"formula": "Tl2PbCrCl6", "space_group": "P-1", "property": "Bader charges", "method": {"name": "r²SCAN+U+rVV10 (U = 1 eV on Cr), with Bader's analysis of the density", "program": "our DFT code", "known_error": "In our tests on over 100 crystals, our DFT code's and VASP's mean charges of an element differed by 0.01 e in the median, and by about 0.3 e at most, in perchlorates, where our DFT code's match a calculation with all the electrons."}, "notes": ["A Bader charge is not an oxidation state: in a salt it's usually smaller, and in an alloy it also counts how the atoms share the space.", "Our own script averages the atoms' charges, and gives any maximum of the density on a bond between two like atoms of a non-metal or metalloid to those atoms.", "The values leave out spin–orbit coupling.", "The remaining notes are on the crystal's structure and ground state.", "In our tests on five chlorides and bromides, the gap in r²SCAN with a U was up to 1.5 eV too narrow.", "r²SCAN+U+rVV10 can choose the wrong magnetic order, or give one to a crystal that really has none."], "structure": {"cell": {"a": 7.145, "b": 7.08, "c": 7.422, "alpha": 62.77, "beta": 60.94, "gamma": 89.56}, "sites": [["Tl", "2i", 0.2355, 0.7337, 0.5004], ["Pb", "1a", 0, 0, 0], ["Cr", "1e", 0.5, 0.5, 0], ["Cl", "2i", 0.2098, 0.3533, 0.9843], ["Cl", "2i", 0.2171, 0.2817, 0.4922], ["Cl", "2i", 0.3655, 0.8185, 0.9626]], "relaxed_in": "r²SCAN+U+rVV10 (U = 1 eV on Cr)", "starting_structure": "a calculated one from the Alexandria database"}, "values": {"mean_charges_e": {"Tl": 0.78, "Pb": 1.33, "Cr": 1.4, "Cl": -0.71}, "mean_basin_volumes_Å3": {"Tl": 33.1, "Pb": 23.2, "Cr": 11.4, "Cl": 30.0}}, "ground_state": {"method": "r²SCAN+U+rVV10", "program": "our DFT code", "energy_above_hull_meV_per_atom": 47, "magnetic_order": "antiferromagnetic"}, "run_times": {"this_property": ["Our DFT code, r²SCAN+U+rVV10 single point with Bader charges (20 atoms, 90 k-points, spin-polarised): 2.3 min on 16 vCPUs (Intel Xeon)."]}}